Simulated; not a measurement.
{"formula": "Ag2MgScF7", "space_group": "Imm2", "property": "surface energy and band edges", "of": {"face": "(1 0 1)", "terminations": ["half a plane of F, with F at 0.28 Å and Ag2Mg at 1.21 Å beneath it as cut", "half a plane of F, with 2 F at 0.23 Å and 2 F at 0.81 Å beneath it as cut"]}, "method": {"name": "r²SCAN on a slab", "program": "dft"}, "notes": ["The cut leaves half of one plane on each side, and a face that ends in a whole plane can have very different values.", "The cut breaks 14.2 Ag–F (2.38 to 2.68 Å), 3.6 Mg–F (1.96 to 1.99 Å) and 1.8 Sc–F (2.01 Å) bonds per nm², for the two new faces together.", "The slab's two sides differ, so its energy and stress are their means, and any pair of numbers is in the order of the terminations.", "The slab is bare and stoichiometric. A learned potential (PET-OMat) chose its cut.", "The remaining notes are on the crystal's structure and ground state.", "r²SCAN puts Cu's and Ag's filled d levels too high, so such a compound's gap is typically 1 to 2 eV too narrow, and can close."], "caution": "Some of these results are doubtful; see the notes after them.", "structure": {"cell": {"a": 7.408, "b": 10.487, "c": 7.779}, "sites": [["Ag", "4c", 0.2431, 0, 0], ["Ag", "4d", 0, 0.2632, 0.2132], ["Mg", "4c", 0.2483, 0, 0.4644], ["Sc", "4d", 0, 0.2482, 0.7166], ["F", "2a", 0, 0, 0.3841], ["F", "2b", 0, 0.5, 0.0402], ["F", "4d", 0, 0.1535, 0.9452], ["F", "4d", 0, 0.349, 0.4921], ["F", "8e", 0.1983, 0.1325, 0.6393], ["F", "8e", 0.1995, 0.3674, 0.7884]], "relaxed_in": "r²SCAN", "starting_structure": "a calculated one from the Materials Cloud three-dimensional crystals database, as copied in the data set Massive Atomic Diversity", "slab": {"atoms": 66, "thickness_A": 16.1, "surface_cell": {"a": 7.51, "b": 7.51, "gamma": 88.6}}}, "values": {"mean_surface_energy_J_per_m2": null, "ionisation_energy_eV": null, "electron_affinity_eV": null}, "ground_state": {"method": "r²SCAN", "program": "dft", "energy_above_hull_meV_per_atom": 8, "magnetic_order": "none"}, "notes_on_the_results": {"notes": ["As cut, the slab has an electric field inside, from a polar cut or from charge that passes between its sides, and it wasn't relaxed. Another termination of this face needn't have one. Such a field tilts a slab's levels, and makes its energy depend on its thickness. So its figures are unreliable, and none is given as a value."], "on_the_method": {"known_error": "None applies, since it gives no value."}}, "run_times": {"this_property": ["The learned potential PET-OMat, first guess at the structure, which DFT may not use (22 atoms): 15 s on 4 vCPUs (AMD EPYC).", "The learned potential PET-OMat, screening and relaxations of candidate slabs, 5 runs (at most 128 atoms): from 2.6 min (1 face) to 15 min (12 faces) on 16 vCPUs (AMD EPYC), summing to 32 min.", "r²SCAN single point, 29 runs: from 15 s (44 atoms, 24 k-points) to 10 min (154 atoms, 32 k-points, cell with vacuum) on 16 vCPUs (AMD EPYC), summing to 56 min.", "r²SCAN single point, 6 runs (22 atoms): from 19 s (36 k-points) to 42 s (90 k-points) on 4 vCPUs (AMD EPYC), summing to 2.6 min.", "r²SCAN relaxation in a fixed cell, 4 runs (6 k-points, cell with vacuum): from 2.3 min (88 atoms, 12 steps) to 3.9 min (132 atoms, 9 steps) on 16 vCPUs (AMD EPYC), summing to 12 min.", "r²SCAN single point with band energies, 2 runs (132 atoms, 6 k-points, bands at 17 k-points, cell with vacuum): 3.6 to 3.9 min each on 16 vCPUs (AMD EPYC).", "r²SCAN single point with band energies (22 atoms, 3×3×3 k-mesh, bands at 1 k-point): 14 s on 4 vCPUs (AMD EPYC).", "HSE06 single point with band energies (22 atoms, 3×3×3 k-mesh, bands at 1 k-point): 41 s on 16 vCPUs (AMD EPYC).", "Together these used 29 vCPU-hours.", "These runs were for 12 cuts of its faces together."]}}